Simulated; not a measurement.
{"title": "H₂O breaking the Si–Si back bond of (*Ge)(*GeH)(*Si)SiH, on Si₀.₅Ge₀.₅(100)-(2×1), with one H on each dimer atom, at site 2", "sort": "cleavage of a back bond", "process": "chemical etching, by neutral molecules or atoms in a vacuum, with no ions, light or solvent", "equation": "(*Ge)(*GeH)(*Si)SiH + H₂O(g) → (*Ge)(*GeH)SiH(OH) + *SiH", "notation": "A star marks an atom that is bound to the rest of the solid, a dot a dangling bond, and (g) one molecule or atom in the gas.", "surface": "Si₀.₅Ge₀.₅(100)-(2×1), with one H on each dimer atom.", "molecules": ["H₂O, water"], "series": [{"series": "A molecule breaks one of a surface atom's bonds (the proton's relay: none; the surface: Si₀.₅Ge₀.₅(100)-(2×1), with one H on each dimer atom; the site: 2; the bond: to *Si (a back bond); the atom's end groups: H; the atom's bonds to the solid: 3)", "what_changes": "the etchant", "here": "H₂O"}, {"series": "A molecule breaks one of a surface atom's bonds (the etchant: H₂O; the proton's relay: none; the surface: Si₀.₅Ge₀.₅(100)-(2×1), with one H on each dimer atom; the site: 2; the atom's end groups: H; the atom's bonds to the solid: 3; the kind of bond: one to the solid)", "what_changes": "the bond", "here": "to *Si (a back bond)"}, {"series": "A molecule breaks one of a surface atom's bonds (the etchant: H₂O; the proton's relay: none; the surface: Si₀.₅Ge₀.₅(100)-(2×1), with one H on each dimer atom; the site: 2; the bond: to *Si (a back bond); the atom's bonds to the solid: 3)", "what_changes": "the atom's end groups", "here": "H"}, {"series": "A molecule breaks one of a surface atom's bonds (the etchant: H₂O; the proton's relay: none; the atom's end groups: H; the atom's bonds to the solid: 3; the kind of bond: one to the solid)", "what_changes": "the surface and its site, and where an atom has unlike bonds the one that breaks", "here": "Si₀.₅Ge₀.₅(100)-(2×1), with one H on each dimer atom; site 2; (*Ge)(*GeH)(*Si)SiH; bond to *Si (a back bond)"}], "method": {"slab": "The slab was cut from the bulk crystal, with 7 atomic layers and an H-capped back. The lowest 2 layers and their H are held. For this record DFT relaxed all but the 32 held atoms of the slab's 80 (Ge₂₈Si₂₈H₂₄), in a periodic cell of 11.07 by 11.07 Å at 90° (1.22 nm²) that is 25 Å high. The cell's sides and the held atoms' places were set beforehand, with our DFT code, another plane-wave PAW code.", "dft": "Plane-wave PAW DFT in VASP 6.6.1, with a cutoff of 500 eV, a 2×2 mesh of k-points shifted from Γ by 0.5 and 0.5 of a step, Gaussian smearing of 0.01 eV and a dipole correction. Each gas is one molecule in a box, at the same cutoff. The PAW datasets are VASP's Ge_GW, H_GW, O_GW_new and Si, whose projectors are applied in real space on slabs. Structures were converged on r²SCAN+rVV10's own forces, to 0.03 eV/Å unless a doubt says otherwise, by our optimiser, in which a learned potential only chooses the next point. Each energy is then a single point from a fresh start, with its total moment held at a whole number. Where a closed shell on a slab had orbitals that polarise easily, or a narrow gap, a start with opposed moments was tried too, and a triplet if that won, if the gap was narrow or, in r²SCAN+rVV10, if one atom had filled and empty levels close together. A molecule with a small gap was tried at other total moments. Other methods began from r²SCAN+rVV10's moments, and on a slab kept an open shell's total. The lowest state is given, and that search can miss a lower one. The values in HSE06-D3(BJ), rev-vdW-DF2 and RPBE are such single points on r²SCAN+rVV10's structures, and not those methods' own minima or saddles. RPBE has no dispersion term, so can put a state that dispersion binds, as it does a large adsorbed molecule, far too high. Short launches in RPBE start each run, seed its spins, and print the charges of r²SCAN+rVV10's orbitals, which they then hold still. Their energies and forces, of which VASP can warn, aren't used. HSE06's exact exchange is on VASP's coarser grid (PRECFOCK = Fast), which by an estimate puts about 1% of such cases off by 0.02 to 0.05 eV, or over 10% of a small value.", "search": "Paths were searched with the potential PET-MAD (PET-MAD-S 1.6, learned from r²SCAN without spin), with D3(BJ) added. From 1 choice of reacting atoms it relaxed 103 poses with the bonds half made, tried to climb from 9 of them to saddles, and drove the bonds from 10 other starts, and found 17 paths, repeats included. 2 of the lowest paths were then tried in DFT. The record gives one that runs downhill from the gas if there is one, and otherwise the lowest, preferring those without side reactions. Each saddle has a negative curvature in DFT, and was followed down on both sides. A lower path, or another reaction altogether, may exist. Any barrier between the gas and the path's start wasn't searched for in DFT. Beside those counts, a second search from 25 new starts, with another learned potential, offered DFT one further path. The lowest product was also sought by a second search, from new starts.", "clusters": "A value “on a cluster” is the slab's in HSE06-D3(BJ), plus the named method's less HSE06-D3(BJ)'s on H18Ge4OSi5, which is cut from each structure around the reacting atoms, with H on its 12 cut bonds. A gas is its own cluster. Those runs are PySCF's, all-electron and scalar-relativistic (X2C), with density fitting and no counterpoise correction. The functionals are in x2c-TZVPPall with added diffuse functions, and the VV10 and rVV10 terms are evaluated on densities that were converged without them. Whatever the cluster leaves out, such as most of a molecule's binding by dispersion, stays the hybrid's. As a test of the cut, the change from r²SCAN+rVV10 to HSE06-D3(BJ) in the barrier differs by 0.02 eV between cluster and slab, or 2% of that value. In six steps of deposition, ωB97M-V's values on a cluster lay a mean 0.07 eV (6%) from its values on the whole slab in our DFT code, mostly binding more, and 0.19 eV (25%) for one adsorption.", "zero_point_terms": "They are harmonic, from the vibrations of 13 atoms at and around the reacting bonds, with all the others held. DFT's are from central differences of 0.03 Å, which soften the turning of an X–H, so that a free H₂'s or HF's reads up to about 200i cm⁻¹. "}, "known_errors": ["Where 17 saddles from the same search were set against experiments, mostly for small molecules on silicon and metals, r²SCAN+rVV10's energy from the gas was off by 0.38 eV on average (70% of their mean size), and too low in 16. Against seven measured activation energies of eliminations from silanes, halodisilanes and germanes in the gas, r²SCAN+rVV10 with zero-point terms was off by 0.18 eV on average (8%), and missed our mark on the changes between like reactions (0.28 eV off, or about 100% of their mean size). On those molecules ωB97M-V (7%) and CCSD(T) (5%) met our marks. The highest step of one atom's removal didn't predict the measured activation energies of eight whole etches of Si and SiO₂, and missed our mark. Three of those, all by halogens or their atoms, had a stage for which no path to a stable product was found, and the other five were off by 0.8 eV on average (about 80%). These checks, and any counts of repeated searches, are from calculations in our DFT code, another code. The quickest 26 of 28 steps that were searched afresh in both codes had the same sort of outcome, though in one a search found only a part of the path. Their r²SCAN+rVV10 barriers and other energies differed by a mean 0.018 eV (under 2%), and by at most 0.05 eV but for two reaction energies (0.13 and 0.28 eV), whose searches probably found different products. The other 2 weren't compared.", "In a random 44 steps with a whole barrier, a harder search from another seed moved that by a mean 0.04 eV (3%), and lowered no highest saddle by over 0.05 eV, but in two it found only a barrier 0.3 or 0.5 eV (5 or 48%) higher. Of eight with a partial or stray path, it lowered one by 1.05 eV (75% of those barriers' mean). Of 11 with no barrier, it gave a saddle in one. ", "Energies are electronic ones, extrapolated to no smearing, with no zero-point, thermal or entropy terms and no spin–orbit coupling. They hold for this slab and coverage, and the slab's size wasn't varied for this case."], "doubts": ["The alloy is one random arrangement, with each layer half Ge and every dimer Si–Ge, whereas Ge gathers at a real face."], "reacting_bonds": {"mechanism_searched": "The reacting Si atom gains OH, and the Si atom from which it parts gains H.", "site_and_mechanism": "directly", "bonds_to_form": ["Si49–O81", "Si42–H82"], "bonds_to_break": ["O81–H82", "Si49–Si42"]}, "outcome": "One saddle was found on the path.", "values": [{"quantity": "barrier", "definition": "The energy of the saddle less that of the path's start.", "eV": {"r²SCAN+rVV10": 1.55, "HSE06-D3(BJ)": 1.57, "rev-vdW-DF2": 1.46, "RPBE": 1.54, "ωB97M-V on a cluster": 1.66}, "agreement": "The slab's 3 methods with dispersion span 0.11 eV, or 7% of r²SCAN+rVV10's value.", "zero_point_term_to_add_eV": {"r²SCAN+rVV10": -0.05}}, {"quantity": "saddle's energy from the gas", "definition": "The energy of the saddle less that of the reactants apart. It's negative where the saddle lies below the gas's level.", "eV": {"r²SCAN+rVV10": 1.29, "HSE06-D3(BJ)": 1.33, "rev-vdW-DF2": 1.24, "RPBE": 1.66, "ωB97M-V on a cluster": 1.4}, "agreement": "The slab's 3 methods with dispersion agree on the sign, and span 0.09 eV, or 7% of r²SCAN+rVV10's value. RPBE, without dispersion, has the same sign as r²SCAN+rVV10.", "zero_point_term_to_add_eV": {"r²SCAN+rVV10": 0.0}}, {"quantity": "reverse barrier", "definition": "The energy of the saddle less that of the path's end.", "eV": {"r²SCAN+rVV10": 1.48, "HSE06-D3(BJ)": 1.38, "rev-vdW-DF2": 1.37, "RPBE": 1.42, "ωB97M-V on a cluster": 1.63}, "agreement": "The slab's 3 methods with dispersion span 0.11 eV, or 7% of r²SCAN+rVV10's value.", "zero_point_term_to_add_eV": {"r²SCAN+rVV10": -0.01}}, {"quantity": "largest rise", "definition": "Each method's own largest rise from one state to a later one, between the reactants and the products, among the states that it calculated. In r²SCAN+rVV10 it's from the path's start to the saddle.", "eV": {"r²SCAN+rVV10": 1.55, "HSE06-D3(BJ)": 1.57, "rev-vdW-DF2": 1.46, "RPBE": 1.66, "ωB97M-V on a cluster": 1.66}, "agreement": "The slab's 3 methods with dispersion span 0.11 eV, or 7% of r²SCAN+rVV10's value.", "zero_point_term_to_add_eV": {"r²SCAN+rVV10": -0.05}}, {"quantity": "adsorption energy", "definition": "The energy of the path's start less that of the reactants apart. It's negative where the gas binds, before it reacts. Only places near the reacting sites were searched.", "eV": {"r²SCAN+rVV10": -0.26, "HSE06-D3(BJ)": -0.24, "rev-vdW-DF2": -0.22, "RPBE": 0.13, "ωB97M-V on a cluster": -0.26}, "agreement": "The slab's 3 methods with dispersion agree on the sign, and span 0.04 eV, or 15% of r²SCAN+rVV10's value. RPBE, without dispersion, has the opposite sign to r²SCAN+rVV10.", "zero_point_term_to_add_eV": {"r²SCAN+rVV10": 0.05}}, {"quantity": "reaction energy", "definition": "The energy of the path's end less that of the reactants apart. It's negative where the step releases energy. The product is the minimum in which this path ends, and may not be the lowest.", "eV": {"r²SCAN+rVV10": -0.19, "HSE06-D3(BJ)": -0.05, "rev-vdW-DF2": -0.13, "RPBE": 0.24, "ωB97M-V on a cluster": -0.23}, "agreement": "The slab's 3 methods with dispersion agree on the sign, and span 0.14 eV, or 74% of r²SCAN+rVV10's value. RPBE, without dispersion, has the opposite sign to r²SCAN+rVV10.", "zero_point_term_to_add_eV": {"r²SCAN+rVV10": 0.01}}, {"quantity": "reaction energy to the lowest product found", "definition": "The same equation's energy, to the lowest product of a separate search over sites and conformers, which a learned potential proposed and DFT relaxed. No path to that product was calculated. This case's series take this value. Its route or site: directly. In it Si42 is bonded to H82, Si37, Si34 and Ge50; Si49 is bonded to H73, O81, Ge52 and Ge41; O81 is bonded to H83 and Si49; H82 is bonded to Si42.", "eV": {"r²SCAN+rVV10": -0.26, "HSE06-D3(BJ)": -0.11, "rev-vdW-DF2": -0.18, "RPBE": 0.2}, "agreement": "The slab's 3 methods with dispersion agree on the sign, and span 0.15 eV, or 58% of r²SCAN+rVV10's value. RPBE, without dispersion, has the opposite sign to r²SCAN+rVV10."}], "rate_constants": {"about": "log₁₀ of rates in s⁻¹ over one saddle at one site, by harmonic transition-state theory. Each takes its method's energies, and r²SCAN+rVV10's quantum vibrations of the atoms that the zero-point terms cover, with those under 50 cm⁻¹ raised to that. The spread is that of the methods with dispersion. It isn't the whole error, since tunnelling, other paths, anharmonic motion and the other atoms' entropy are left out. None is given where a barrier is too low for the theory, or from a molecule that the method binds by under 3kT. They haven't been checked against measurements, and aren't rates of growth or etching.", "tables": [{"of": "From the gas over the saddle. It's for a free site and an ideal gas at 1 Torr, and holds while adsorbed molecules mostly desorb again. None is given where they would mostly fill the site.", "rates": [{"celsius": 25, "log10_per_second": {"r²SCAN+rVV10": -19.2, "HSE06-D3(BJ)": -19.9, "rev-vdW-DF2": -18.3, "RPBE": -25.5, "ωB97M-V on a cluster": -21.1}, "spread_in_decades": 2.8}, {"celsius": 250, "log10_per_second": {"r²SCAN+rVV10": -10.0, "HSE06-D3(BJ)": -10.4, "rev-vdW-DF2": -9.5, "RPBE": -13.6, "ωB97M-V on a cluster": -11.1}, "spread_in_decades": 1.6}, {"celsius": 600, "log10_per_second": {"r²SCAN+rVV10": -4.9, "HSE06-D3(BJ)": -5.2, "rev-vdW-DF2": -4.6, "RPBE": -7.1, "ωB97M-V on a cluster": -5.6}, "spread_in_decades": 1.0}]}, {"of": "From the path's start over the saddle. The molecule can desorb instead, so this doesn't rank gases by how readily they react.", "rates": [{"celsius": 25, "log10_per_second": {"r²SCAN+rVV10": -13.6, "HSE06-D3(BJ)": -14.0, "rev-vdW-DF2": -12.2, "RPBE": null, "ωB97M-V on a cluster": -15.6}, "spread_in_decades": 3.4}, {"celsius": 250, "log10_per_second": {"r²SCAN+rVV10": -3.1, "HSE06-D3(BJ)": -3.3, "rev-vdW-DF2": -2.2, "RPBE": null, "ωB97M-V on a cluster": -4.2}, "spread_in_decades": 2.0}]}, {"of": "Backwards from the path's end over the saddle.", "rates": [{"celsius": 25, "log10_per_second": {"r²SCAN+rVV10": -12.4, "HSE06-D3(BJ)": -10.7, "rev-vdW-DF2": -10.5, "RPBE": -11.4, "ωB97M-V on a cluster": -14.9}, "spread_in_decades": 4.4}, {"celsius": 250, "log10_per_second": {"r²SCAN+rVV10": -1.7, "HSE06-D3(BJ)": -0.7, "rev-vdW-DF2": -0.6, "RPBE": -1.1, "ωB97M-V on a cluster": -3.1}, "spread_in_decades": 2.5}, {"celsius": 600, "log10_per_second": {"r²SCAN+rVV10": 4.0, "HSE06-D3(BJ)": 4.6, "rev-vdW-DF2": 4.7, "RPBE": 4.4, "ωB97M-V on a cluster": 3.2}, "spread_in_decades": 1.5}]}]}, "states": {"about": "All of these are r²SCAN+rVV10's, unless a key names another method. An atom's number is its place in the cell, and a bonded neighbour is any atom within about 1.3 times the sum of the covalent radii, which at a saddle can be a mere contact. Energies count from the surface before the step, with any arriving gas far away. An imaginary wavenumber is from DFT's curvature along a direction that the optimiser's model gave, so its size is roughly a lower limit. Stiff vibrations are the harmonic ones above 1300 cm⁻¹, of the atoms around the reacting bonds alone. A slab's gap and edges are those of the whole thin slab at its k-points, surface states and underside included, so they aren't the material's own. Those points omit Γ, so they can overstate even the slab's gap, and serve only to compare states. Where a molecule has no bound empty level, its LUMO is a state of its box. The dipole is the whole cell's, and is positive where its positive end is on top. Bader's charges are left out where their basins were doubtful, and on a slab with covalent bonds between like atoms, where their signs can mislead. Hirshfeld's are on another scale, and are usually several times smaller. ", "in_order": [{"state": "the surface before the step", "is": "a minimum", "lengths_Å": {"Si49–Si42": 2.36}, "stiff_vibrations_per_cm": [2078, 2085, 2156], "bonded_neighbours_Å": {"Si42": "Si37 2.36, Si49 2.36, Si34 2.39, Ge50 2.41", "Si49": "H73 1.49, Si42 2.36, Ge41 2.40, Ge52 2.45"}, "hirshfeld_charges_e": {"Si42": 0.0, "Si49": 0.08}, "gap_eV": {"r²SCAN+rVV10": 1.68, "HSE06-D3(BJ)": 2.07}, "band_edges_from_the_vacuum_eV": {"r²SCAN+rVV10": {"highest_filled": -5.06, "lowest_empty": -3.38}, "HSE06-D3(BJ)": {"highest_filled": -5.27, "lowest_empty": -3.2}}, "dipole_e_Å": 0.01}, {"state": "the arriving gas", "is": "a molecule of H₂O", "lengths_Å": {"O81–H82": 0.96}, "stiff_vibrations_per_cm": [1629, 3778, 3882], "bonded_neighbours_Å": {"O81": "H82 0.96, H83 0.96", "H82": "O81 0.96"}, "hirshfeld_charges_e": {"O81": -0.31, "H82": 0.15}, "homo_lumo_gap_eV": {"r²SCAN+rVV10": 7.19, "HSE06-D3(BJ)": 7.95}}, {"state": "the path's start", "is": "a minimum", "energy_eV": -0.26, "lengths_Å": {"Si49–O81": 3.47, "Si42–H82": 3.86, "O81–H82": 0.97, "Si49–Si42": 2.36}, "stiff_vibrations_per_cm": [1629, 2075, 2103, 2177, 3714, 3804], "bonded_neighbours_Å": {"Si42": "Si49 2.36, Si37 2.36, Si34 2.39, Ge50 2.41", "Si49": "H73 1.49, Si42 2.36, Ge41 2.40, Ge52 2.45", "O81": "H82 0.97, H83 0.97", "H82": "O81 0.97"}, "hirshfeld_charges_e": {"Si42": 0.01, "Si49": 0.08, "O81": -0.27, "H82": 0.13}, "gap_eV": {"r²SCAN+rVV10": 1.68, "HSE06-D3(BJ)": 2.07}, "dipole_e_Å": 0.05}, {"state": "the saddle", "is": "a saddle", "energy_eV": 1.29, "lengths_Å": {"Si49–O81": 1.84, "Si42–H82": 2.02, "O81–H82": 1.07, "Si49–Si42": 3.07}, "angles_deg": {"H82–O81–Si49": 94, "Si42–Si49–O81": 70, "O81–H82–Si42": 148, "Si49–Si42–H82": 45}, "imaginary_wavenumber_per_cm": 279, "stiff_vibrations_per_cm": [2050, 2063, 2067, 2082, 3637], "bonded_neighbours_Å": {"Si42": "Si37 2.35, Si34 2.37, Ge50 2.41", "Si49": "H73 1.51, O81 1.84, Ge41 2.39, Ge52 2.43", "O81": "H83 0.97, H82 1.07, Si49 1.84", "H82": "O81 1.07"}, "hirshfeld_charges_e": {"Si42": -0.07, "Si49": 0.17, "O81": -0.14, "H82": 0.08}, "gap_eV": {"r²SCAN+rVV10": 1.55, "HSE06-D3(BJ)": 1.93}, "dipole_e_Å": 0.23}, {"state": "the path's end", "is": "a minimum", "energy_eV": -0.19, "lengths_Å": {"Si49–O81": 1.66, "Si42–H82": 1.49, "O81–H82": 2.3, "Si49–Si42": 3.64}, "stiff_vibrations_per_cm": [2058, 2096, 2104, 2174, 3827], "bonded_neighbours_Å": {"Si42": "H82 1.49, Si37 2.34, Si34 2.35, Ge50 2.39", "Si49": "H73 1.50, O81 1.66, Ge52 2.43, Ge41 2.44", "O81": "H83 0.96, Si49 1.66", "H82": "Si42 1.49"}, "hirshfeld_charges_e": {"Si42": 0.06, "Si49": 0.24, "O81": -0.28, "H82": -0.09}, "gap_eV": {"r²SCAN+rVV10": 1.76, "HSE06-D3(BJ)": 2.16}, "dipole_e_Å": 0.18}]}, "structures": {"about": "Positions in Å of the reacting groups and the atoms that hold them, with the vacuum along +z. The minima and saddles are r²SCAN+rVV10's. The slab is periodic in its plane, so two bonded atoms may be printed a cell apart.", "the path's start": "Si34 5.54 8.30 12.67; Si37 8.27 5.56 12.38; Ge41 4.23 4.08 13.95; Si42 6.98 6.84 13.89; Si49 6.06 5.07 15.14; Ge50 8.80 7.78 15.15; Ge52 7.77 3.32 15.17; H73 5.71 5.44 16.54; O81 5.58 8.21 16.54; H82 5.72 9.15 16.71; H83 4.64 8.09 16.71", "the saddle": "Si34 5.58 8.32 12.64; Si37 8.21 5.55 12.43; Ge41 4.19 4.02 13.97; Si42 6.91 6.83 13.91; Si49 5.88 4.48 15.61; Ge50 8.78 7.81 15.09; Ge52 7.89 3.18 15.23; H73 5.35 3.74 16.81; O81 5.83 6.05 16.58; H82 6.06 6.66 15.73; H83 4.98 6.25 17.01", "the path's end": "Si34 5.53 8.38 12.57; Si37 8.27 5.54 12.35; Ge41 4.24 4.02 14.10; Si42 7.02 6.97 13.73; Si49 5.85 4.30 15.92; Ge50 8.77 7.79 15.14; Ge52 7.88 3.15 15.26; H73 5.31 3.33 16.93; O81 6.01 5.73 16.75; H82 6.11 6.05 14.47; H83 5.73 5.68 17.67"}, "run_times": ["search for the step's paths with the learned potential PET-MAD and D3(BJ) (83 atoms): 3,104 s on 16 vCPUs (AMD EPYC).", "starts for a second search with the learned potential PET-MAD and D3(BJ) (83 atoms): 339 s on 8 vCPUs (AMD EPYC).", "searches for saddles and their ends with a learned potential, and not DFT (83 atoms): 44 s on one shared H100.", "single points on a second search's paths with the learned potential PET-MAD and D3(BJ) (83 atoms): 29 s on 4 vCPUs (Intel Xeon).", "search for the lowest product with the learned potential PET-MAD and D3(BJ) (83 atoms): 280 s on 16 vCPUs (AMD EPYC).", "first guesses at the step's saddles with the learned potential PET-MAD and D3(BJ) (83 atoms): 291 s on 16 vCPUs (AMD EPYC).", "relaxations with a learned potential, and not DFT (83 atoms): 43 s on one shared H100.", "checks of the proposed structures with the learned potential PET-MAD and D3(BJ) (83 atoms): 11 s on 8 vCPUs (Intel Xeon).", "single points of a molecule or a capped cluster in HSE06-D3(BJ), ωB97M-V, r²SCAN+rVV10, in a triple-zeta basis, in PySCF, 4 runs (25 to 28 atoms): 319 to 670 s each on 16 vCPUs (AMD EPYC).", "single points of a molecule or a capped cluster in HSE06-D3(BJ), ωB97M-V, r²SCAN+rVV10, in a triple-zeta basis, in PySCF (3 atoms): 12 s on 8 vCPUs (AMD EPYC)."]}